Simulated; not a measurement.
{"material": "A free film of polar orthorhombic (Pca2₁) HfO2 with (001) faces, 6 layers of cations thick, in a 1×2 cell, at its crystal's own lattice, with 2 × (OH⁻ added on the polarisation's positive face and H⁺ added on its negative one) in the cell, doped with 1 × (1 Zr for Hf) in the cell", "series": ["A free film of polar orthorhombic (Pca2₁) HfO2 with (001) faces, 6 layers of cations thick, in a 1×2 cell, at its crystal's own lattice, with 2 × (OH⁻ added on the polarisation's positive face and H⁺ added on its negative one) in the cell, doped with 1 × (a dopant's neutral group) in the cell. What changes is the dopant.", "A free film of HfO2, 6 layers of cations thick, with 4 in each, at its crystal's own lattice, doped with 1 × (1 Zr for Hf) in the cell. What changes is the phase and its face."], "method": "Plane-wave PAW DFT in VASP 6.6.1, with static nuclei and a 600 eV cutoff, on a neutral periodic film of Hf23ZrO50H4 with 14 Å of vacuum and a dipole correction. It was cut from the crystal's r²SCAN+rVV10 structure (indexed on a cell of 5.225, 5.015 and 5.038 Å at 90.0°, 90.0° and 90.0°), with a face of 5.015 × 10.449 Å at 90.0°. Energies are on a 2×1 k-mesh that is shifted off Γ. Levels are on a 2×1 one with Γ, which can miss a band's edge, and so are HSE06's energies, as differences from r²SCAN+rVV10's. One-shot HSE06 is HSE06's energy and levels on r²SCAN+rVV10's orbitals, without self-consistency. There is no vibrational energy, substrate or electrode. The cell has 24 cation sites, 4 in each layer, so the dopants aren't dilute. At each depth the learned potential PET-MAD, with an electrostatic term of ours, searched their sites and surroundings, from the undoped film's r²SCAN+rVV10 structure. The dopants stay in the named layers of cations, or for an anion beside them, and anything that only balances their charge may lie about a layer further. The middle is only 2 layers under a face's, so it isn't the bulk. It is both central layers, which dopants may share, so the sign of the vacuum's step there can depend on which the search took. The faces' water and hydroxyls start as in the undoped film. Their protons may move, and their O may be replaced or taken, but they weren't otherwise searched again. A vacancy is the undoped film's site that ends empty, so one at an adsorbed water's or hydroxyl's place means that this has filled the vacancy in the lattice. r²SCAN+rVV10 relaxed the lowest few, with every atom free and steps from PET-MAD, and the other functionals' values are single points on the lowest that keeps the phase, or failing that the lowest. For the solution energy the undoped film takes up 1 cation of monoclinic ZrO2 and gives off 1 cation of monoclinic HfO2. By our own mark, a doped film keeps its phase if the bonds of the half of its cations that lie furthest from the dopants are, as vectors, within 0.16 Å of the undoped film's on average.", "known_errors": ["r²SCAN+rVV10's segregation energies, against 4 estimated from annealed surfaces (Y in ZrO2 and Al2O3, Ca in MgO and Mg in Al2O3): 143% off on average (our mark is 50%), and 3 are too large in size; 4 of 4 have the right sign. This missed our marks. Their trends across dopants, and the solution energies, are unchecked.", "The crystals' ionisation energies in HSE06, one-shot or self-consistent, against 9 from photoemission on oxides and GaN: 7% off on average (our mark is 10%), and 3 are too large in size; the changes between them are 71% off (mark 50%), and 24 of 27 go the right way. This missed our marks.", "A search with twice the effort, from another seed, found a lower form, by over 0.05 eV a cell, in 3 of 35 of the dopants' depths that keep their phase. The largest gain was 1.05 eV a cell, or 70% of their mean solution energy.", "With hydrogen on the faces, the levels depend on which of several nearly tied arrangements is lowest. In 33 of our first 94 watered films with several forms, those within 0.1 eV of each other differed by over 0.5 eV in the vacuum's step, and by up to 1.9 eV, or 30% of an ionisation energy.", "In PBEsol, Quantum ESPRESSO's energies for each area differ from VASP's by 1.1% on average, in 82 of our bare films.", "On average over the 348 of our bare HfO2 films that had both, one-shot HSE06 differs from self-consistent HSE06 by 0.3% in the energy for each area, +0.05 eV (+0.6%) in the ionisation energy and +0.13 eV (+2.5%) in the gap.", "Another code, our DFT code, with its own PAW files, puts the polar, antipolar and tetragonal crystals' r²SCAN+rVV10 energies over the monoclinic's within 2.1 meV per cation of VASP's, and within 3.5%.", "A dopant's own empty level may be further off. One-shot gaps are wider than self-consistent ones by 10% in TiO2, 32% in CeO2, and within 5% of them in our other compounds that had both.", "A doped film often has several nearly tied forms, and which is lowest can change the vacuum's step by 1 eV, or as much as its whole size."], "thickness_at_the_crystal's_density_nm": 1.51, "the_polarisation's_positive_face": "bottom", "segregation_energy_eV_per_Zr": {"about": "The film's energy with the dopants there, over that with them in its middle.", "in the top layer": {"r²SCAN+rVV10": -0.144, "r²SCAN": -0.131, "PBEsol": -0.113, "LDA": -0.113, "one-shot HSE06": -0.108, "methods_agree_on_the_sign": "yes"}, "in the bottom layer": {"r²SCAN+rVV10": -0.102, "r²SCAN": -0.094, "PBEsol": -0.077, "LDA": -0.059, "one-shot HSE06": -0.058, "methods_agree_on_the_sign": "yes"}}, "about_the_edges": "Against the vacuum beside each face. The film's own edges are its last filled and first empty levels, wherever in the film they lie.", "the_undoped_film's_own_edges_eV": {"r²SCAN+rVV10": {"top": {"ionisation_energy": 5.83, "electron_affinity": 1.64}, "bottom": {"ionisation_energy": 6.91, "electron_affinity": 2.72}, "gap": 4.19}, "one-shot HSE06": {"top": {"ionisation_energy": 6.58, "electron_affinity": 1.32}, "bottom": {"ionisation_energy": 7.66, "electron_affinity": 2.4}, "gap": 5.26}}, "about_the_sites": "Coordinations are Hoppe's effective ones, with their weighted bond lengths, and charges are Bader's.", "with_the_dopants": {"in the top layer": {"search": "PET-MAD relaxed 354 starts, of which 0 left the phase, and r²SCAN+rVV10 relaxed 3. Of PET-MAD's starts, 6 came from the forms that like dopants or hosts take. The others ended +0.03 and +0.04 eV from this one.", "r²SCAN+rVV10_change_in_the_bonds_far_from_them_A": 0.0, "that_change_in_each_layer_from_the_top_A": [0.02, 0.01, 0.0, 0.0, 0.0, 0.0], "solution_energy_eV_per_Zr": {"r²SCAN+rVV10": -0.162, "r²SCAN": -0.148, "PBEsol": -0.13, "LDA": -0.144, "one-shot HSE06": -0.126, "methods_agree_on_the_sign": "yes"}, "change_from_the_undoped_film_in_the_top's_vacuum_over_the_bottom's_eV": {"r²SCAN+rVV10": -0.02, "r²SCAN": -0.02, "PBEsol": -0.02, "LDA": -0.02}, "the_film's_own_edges_eV": {"r²SCAN+rVV10": {"top": {"ionisation_energy": 5.79, "electron_affinity": 1.62}, "bottom": {"ionisation_energy": 6.89, "electron_affinity": 2.71}, "gap": 4.18}, "one-shot HSE06": {"top": {"ionisation_energy": 6.54, "electron_affinity": 1.28}, "bottom": {"ionisation_energy": 7.64, "electron_affinity": 2.37}, "gap": 5.26}}, "r²SCAN+rVV10_sites": [{"what": "Zr", "depth_under_the_top_layer_A": 0.04, "coordination": 5.3, "bond_A": 2.088, "bader_charge_e": 2.62}]}, "in the middle": {"search": "PET-MAD relaxed 182 starts, of which 0 left the phase, and r²SCAN+rVV10 relaxed 1. Of PET-MAD's starts, 8 came from the forms that like dopants or hosts take.", "r²SCAN+rVV10_change_in_the_bonds_far_from_them_A": 0.0, "that_change_in_each_layer_from_the_top_A": [0.0, 0.0, 0.01, 0.01, 0.01, 0.0], "solution_energy_eV_per_Zr": {"r²SCAN+rVV10": -0.019, "r²SCAN": -0.018, "PBEsol": -0.017, "LDA": -0.031, "one-shot HSE06": -0.018, "methods_agree_on_the_sign": "too close to tell"}, "change_from_the_undoped_film_in_the_top's_vacuum_over_the_bottom's_eV": {"r²SCAN+rVV10": -0.01, "r²SCAN": -0.01, "PBEsol": -0.01, "LDA": -0.01}, "the_film's_own_edges_eV": {"r²SCAN+rVV10": {"top": {"ionisation_energy": 5.83, "electron_affinity": 1.64}, "bottom": {"ionisation_energy": 6.92, "electron_affinity": 2.73}, "gap": 4.19}, "one-shot HSE06": {"top": {"ionisation_energy": 6.58, "electron_affinity": 1.32}, "bottom": {"ionisation_energy": 7.67, "electron_affinity": 2.41}, "gap": 5.27}}, "r²SCAN+rVV10_sites": [{"what": "Zr", "depth_under_the_top_layer_A": 7.62, "coordination": 6.7, "bond_A": 2.146, "bader_charge_e": 2.68}]}, "in the bottom layer": {"search": "PET-MAD relaxed 351 starts, of which 0 left the phase, and r²SCAN+rVV10 relaxed 3. Of PET-MAD's starts, 3 came from the forms that like dopants or hosts take. The others ended +0.06 and +0.07 eV from this one.", "r²SCAN+rVV10_change_in_the_bonds_far_from_them_A": 0.0, "that_change_in_each_layer_from_the_top_A": [0.0, 0.0, 0.0, 0.01, 0.02, 0.03], "solution_energy_eV_per_Zr": {"r²SCAN+rVV10": -0.121, "r²SCAN": -0.112, "PBEsol": -0.094, "LDA": -0.09, "one-shot HSE06": -0.076, "methods_agree_on_the_sign": "yes"}, "change_from_the_undoped_film_in_the_top's_vacuum_over_the_bottom's_eV": {"r²SCAN+rVV10": -0.02, "r²SCAN": -0.02, "PBEsol": -0.02, "LDA": -0.01}, "the_film's_own_edges_eV": {"r²SCAN+rVV10": {"top": {"ionisation_energy": 5.82, "electron_affinity": 1.64}, "bottom": {"ionisation_energy": 6.92, "electron_affinity": 2.74}, "gap": 4.18}, "one-shot HSE06": {"top": {"ionisation_energy": 6.57, "electron_affinity": 1.32}, "bottom": {"ionisation_energy": 7.67, "electron_affinity": 2.42}, "gap": 5.25}}, "r²SCAN+rVV10_sites": [{"what": "Zr", "depth_under_the_top_layer_A": 12.43, "coordination": 4.5, "bond_A": 2.03, "bader_charge_e": 2.59}]}}, "r²SCAN+rVV10_structure_with_the_dopants_in_the_top_layer": {"cell_A": [[5.015, 0.0, 0.0], [0.0, 10.449, 0.0], [0.0, 0.0, 30.5]], "fractional_positions": {"H": "0.4242 0.6463 0.7703; 0.4629 0.1166 0.7684; 0.6851 0.4524 0.2427; 0.2998 0.1804 0.2297", "O": "0.4363 0.6622 0.7393; 0.9642 0.8987 0.7389; 0.4491 0.1040 0.7373; 0.4943 0.3784 0.7362; 0.9103 0.6693 0.6792; 0.9365 0.1648 0.6790; 0.0444 0.4175 0.6782; 0.4866 0.8658 0.6662; 0.9835 0.9050 0.6561; 0.4476 0.6074 0.6554; 0.4579 0.1125 0.6547; 0.5300 0.3597 0.6533; 0.9209 0.5663 0.5946; 0.0761 0.3113 0.5932; 0.9391 0.0670 0.5893; 0.0741 0.8062 0.5871; 0.5534 0.8793 0.5764; 0.5459 0.3778 0.5732; 0.4640 0.6301 0.5732; 0.4659 0.1283 0.5723; 0.0848 0.4349 0.5129; 0.9268 0.1822 0.5100; 0.0864 0.9327 0.5095; 0.9375 0.6790 0.5082; 0.5482 0.3652 0.4911; 0.4613 0.1143 0.4904; 0.5557 0.8649 0.4903; 0.4695 0.6153 0.4897; 0.0843 0.3102 0.4322; 0.9249 0.0582 0.4289; 0.0980 0.8057 0.4287; 0.9221 0.5574 0.4282; 0.5404 0.3786 0.4093; 0.4569 0.1251 0.4085; 0.4623 0.6273 0.4060; 0.5607 0.8765 0.4053; 0.8944 0.1983 0.3542; 0.0908 0.9340 0.3516; 0.9332 0.6852 0.3499; 0.0782 0.4393 0.3497; 0.4286 0.1245 0.3278; 0.5310 0.3665 0.3274; 0.5481 0.8723 0.3197; 0.4672 0.6187 0.3191; 0.8664 0.0542 0.2850; 0.0530 0.3039 0.2717; 0.1143 0.8196 0.2672; 0.9237 0.5688 0.2647; 0.5332 0.3931 0.2442; 0.4236 0.1198 0.2426", "Hf": "0.1842 0.7826 0.7023; 0.7424 0.0048 0.6970; 0.2902 0.2613 0.6952; 0.7418 0.7355 0.6185; 0.7354 0.2266 0.6129; 0.2636 0.4825 0.6128; 0.2639 0.9763 0.6122; 0.7338 0.5149 0.5322; 0.2722 0.2623 0.5312; 0.7400 0.0125 0.5307; 0.2753 0.7617 0.5303; 0.2675 0.4816 0.4506; 0.7334 0.2273 0.4491; 0.7470 0.7296 0.4482; 0.2728 0.9783 0.4481; 0.2581 0.2639 0.3701; 0.7187 0.5093 0.3672; 0.2969 0.7668 0.3654; 0.7350 0.0211 0.3641; 0.8019 0.7320 0.2915; 0.2310 0.9923 0.2879; 0.2322 0.4654 0.2867; 0.6979 0.2310 0.2851", "Zr": "0.6832 0.5007 0.6966"}}, "run_times": ["a crystal's r²SCAN+rVV10 relaxation in VASP, with steps from PET-MAD (12 atoms): 430 s on 8 vCPUs (AMD EPYC).", "a search of the faces with the learned potential PET-MAD, 4 runs (36 to 78 atoms): 380 to 760 s each on 16 vCPUs (AMD EPYC, Intel Xeon).", "a film's r²SCAN+rVV10 relaxation in VASP, with steps from PET-MAD, 11 runs (78 atoms): 915 to 2,143 s each on 16 vCPUs (AMD EPYC, Intel Xeon).", "a search of the dopants' sites with the learned potential PET-MAD, 10 runs (78 atoms): 122 to 213 s each on 32 vCPUs (AMD EPYC, Intel Xeon).", "a search of the dopants' sites with the learned potential PET-MAD, 9 runs (78 atoms): 24 to 103 s each on 8 vCPUs (AMD EPYC, Intel Xeon).", "a film's single points in VASP, in r²SCAN+rVV10, r²SCAN, PBEsol and the LDA, with Bader's charges by critic2, 4 runs (78 atoms): 1,553 to 1,977 s each on 16 vCPUs (AMD EPYC).", "a film's one-shot HSE06 single point in VASP, after one in r²SCAN+rVV10, 4 runs (78 atoms): 570 to 840 s each on 32 vCPUs (AMD EPYC).", "a crystal's single points in VASP, in r²SCAN+rVV10, r²SCAN, PBEsol and the LDA, with Bader's charges by critic2 (24 atoms): 327 s on 8 vCPUs (AMD EPYC).", "a crystal's one-shot HSE06 single point in VASP, after one in r²SCAN+rVV10, 3 runs (12 to 24 atoms): 135 to 200 s each on 8 vCPUs (AMD EPYC).", "a crystal's r²SCAN+rVV10 relaxation in VASP, with steps from PET-MAD, 2 runs (12 atoms): 274 to 473 s each on 16 vCPUs (AMD EPYC).", "a crystal's single points in VASP, in r²SCAN+rVV10, r²SCAN, PBEsol and the LDA, with Bader's charges by critic2, 2 runs (12 atoms): 176 to 179 s each on 16 vCPUs (AMD EPYC)."]}